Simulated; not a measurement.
{"formula": "PbMnInBr5", "space_group": "C2/c", "property": "Bader charges", "method": {"name": "r²SCAN+U+rVV10 (U = 1.7 eV on Mn), with Bader's analysis of the density", "program": "our DFT code", "known_error": "In our tests on over 100 crystals, our DFT code's and VASP's mean charges of an element differed by 0.01 e in the median, and by about 0.3 e at most, in perchlorates, where our DFT code's match a calculation with all the electrons."}, "notes": ["A Bader charge is not an oxidation state: in a salt it's usually smaller, and in an alloy it also counts how the atoms share the space.", "Our own script averages the atoms' charges, and gives any maximum of the density on a bond between two like atoms of a non-metal or metalloid to those atoms.", "The values leave out spin–orbit coupling.", "The remaining notes are on the crystal's structure and ground state.", "In our tests on five chlorides and bromides, the gap in r²SCAN with a U was up to 1.5 eV too narrow.", "With spin–orbit coupling a gap in r²SCAN+U+rVV10 is usually too narrow, so it needn't be nearer the real one than the gap without.", "r²SCAN+U+rVV10 can choose the wrong magnetic order, or give one to a crystal that really has none."], "structure": {"cell": {"a": 9.375, "b": 12.77, "c": 10.219, "beta": 112.75}, "sites": [["Pb", "4a", 0, 0, 0], ["Mn", "4e", 0, 0.3199, 0.25], ["In", "4e", 0, 0.6464, 0.25], ["Br", "4e", 0, 0.888, 0.25], ["Br", "8f", 0.1377, 0.2094, 0.1321], ["Br", "8f", 0.1733, 0.4286, 0.4574]], "relaxed_in": "r²SCAN+U+rVV10 (U = 1.7 eV on Mn)", "starting_structure": "a calculated one from the Alexandria database"}, "values": {"mean_charges_e": {"Pb": 1.22, "Mn": 1.32, "In": 0.77, "Br": -0.66}, "mean_basin_volumes_Å3": {"Pb": 25.5, "Mn": 15.3, "In": 33.7, "Br": 41.1}}, "ground_state": {"method": "r²SCAN+U+rVV10", "program": "our DFT code", "energy_above_hull_meV_per_atom": 87, "magnetic_order": "antiferromagnetic"}, "run_times": {"this_property": ["Our DFT code, r²SCAN+U+rVV10 single point with Bader charges (16 atoms, 84 k-points, spin-polarised): 87 s on 16 vCPUs (Intel Xeon)."]}}